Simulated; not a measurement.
{"title": "Further dissociation, on bare Ir(111): first TiCl₄ dissociates at its bond to Cl; and in this step the fragment gives Cl to the face", "sort": "further dissociation", "process": "Steps of this sort occur in chemical vapour and atomic layer deposition. These molecules and this surface are one of many combinations that were calculated for comparison, and need not be a working process.", "equation": "TiCl₃* → TiCl₂* + Cl*", "notation": "A star marks what is bound to the surface.", "surface": "bare Ir(111), carrying the product of TiCl₄ → TiCl₃* + Cl*. Its Ti atom is bonded to three Ir of the face's own", "molecules": ["TiCl₄, titanium tetrachloride"], "series": [{"series": "on several surfaces: first TiCl₄ dissociates at its bond to Cl; and in this step the fragment gives Cl to the face", "what_changes": "the surface", "here": "bare Ir(111)"}, {"series": "on bare Ir(111): first TiL₄ dissociates at its bond to L; and in this step the fragment gives L to the face", "what_changes": "the ligand L", "here": "Cl"}, {"series": "on bare Ir(111): TiCl₄ loses one Cl after another, the first as it arrives from the gas", "what_changes": "the number of ligands already lost", "here": 1}], "method": {"slab": "The slab was cut from the bulk crystal, with 4 atomic layers. The lowest 2 are held at the bulk's places. The cell has r²SCAN+rVV10's own lattice constants. For this record DFT relaxed all but the 32 held atoms of the slab's 69 (Ir₆₄TiCl₄), in a periodic cell of 10.84 by 10.84 Å at 120° (1.02 nm²) that is 22.5 Å high.", "dft": "Plane-wave PAW DFT in our DFT code, with a cutoff of 570 eV (around which the plane waves fade out), a 3×3 mesh of k-points shifted from Γ by 0.5 and 0.5 of a step, Gaussian smearing of 0.2 eV and a dipole correction. Structures were converged on r²SCAN+rVV10's own forces, to 0.03 eV/Å unless a doubt says otherwise, by our optimiser, in which a learned potential only chooses the next point. Each energy is then a single point with a search for lower electronic states, magnetic ones included. The values in rev-vdW-DF2 and RPBE are such single points on r²SCAN+rVV10's structures, and not those methods' own minima or saddles. RPBE has no dispersion term, so can put a state that dispersion binds, as it does a large adsorbed molecule, far too high.", "search": "Paths were searched with the potential PET-MAD (PET-MAD-S 1.6, learned from r²SCAN without spin), with D3(BJ) added. From 9 choices of reacting atoms it relaxed 204 poses with the bonds half made, tried to climb from 27 of them to saddles, and drove the bonds from 20 other starts, and found 26 paths, repeats included. The choices were of these sorts: towards an Ir atom bonded to nine Ir and one Ti; towards an Ir atom bonded to nine Ir; towards an Ir atom bonded to one Cl, nine Ir and one Ti. A second learned potential made 145 further searches for saddles. 9 of the lowest paths were then tried in DFT. The record gives one that runs downhill from the gas if there is one, and otherwise the lowest, preferring those without side reactions. Each saddle has a negative curvature in DFT, and was followed down on both sides. A lower path, or another reaction altogether, may exist.", "zero_point_terms": "They are harmonic, from the vibrations of 5 atoms at and around the reacting bonds, with all the others held. Each is for r²SCAN+rVV10's own states, and needn't suit a method whose value is between others.", "warnings": "The optimiser's points go through the program's interface for dynamics, which can warn of a trajectory's energy whenever the search jumps to an unrelated structure. A real change of electronic state at a given structure shows against its single point, and is then listed as a doubt."}, "known_errors": ["This sort of step hasn't been checked against measurements. Where 17 of our saddles' energies from the gas were set against experiments, mostly for small molecules on silicon and metals, r²SCAN+rVV10 was off by 0.38 eV on average (70% of their mean size), and too low in 16. On the same structures the error was 0.30 eV (55%) in rev-vdW-DF2, 0.28 eV (51%) in RPBE.", "In 97 random steps of this kind, searched with one potential, a second search with twice the tries found a path more than 0.1 eV lower, or one with no barrier, in 16, where barriers averaged 0.9 eV. Three slower ones hadn't ended, and neither search can find a mechanism that wasn't among its routes.", "On our structures, mostly of non-metals, VASP's single points repeated 133 of r²SCAN+rVV10's barriers to 0.008 eV on average (1% of their mean size), and 159 reaction energies to 0.012 eV (1%). A finer k-mesh moved such values by under 0.01 eV on average (under 1%), and by 0.17 eV at most.", "Energies are electronic ones, extrapolated to no smearing, with no zero-point, thermal or entropy terms and no spin–orbit coupling. They hold for this slab and coverage, and the slab's size wasn't varied for this case."], "reacting_bonds": {"site_and_mechanism": "towards an Ir atom bonded to nine Ir and one Ti (as the search began, since a pair that it drew together doesn't meet on the path)", "bonds_to_break": ["Ti65–Cl67"], "pairs_that_the_search_drew_together": ["Cl67–Ir49"]}, "outcome": "One saddle was found on the path.", "values": [{"quantity": "barrier", "definition": "The energy of the saddle less that of the surface before the step. The path itself starts 0.29 eV above the latter, and no barrier between those two was calculated.", "eV": {"r²SCAN+rVV10": 0.46, "rev-vdW-DF2": 0.42, "RPBE": 0.46}, "agreement": "The slab's 2 methods with dispersion span 0.04 eV, or 9% of r²SCAN+rVV10's value.", "zero_point_term_to_add_eV": {"r²SCAN+rVV10": -0.01}}, {"quantity": "reverse barrier", "definition": "The energy of the saddle less that of the path's end.", "eV": {"r²SCAN+rVV10": 0.2, "rev-vdW-DF2": 0.16, "RPBE": 0.08}, "agreement": "The slab's 2 methods with dispersion span 0.04 eV, or 20% of r²SCAN+rVV10's value.", "zero_point_term_to_add_eV": {"r²SCAN+rVV10": -0.01}}, {"quantity": "reaction energy", "definition": "The energy of the path's end less that of the surface before the step. It's negative where the step releases energy. The product is the minimum in which this path ends, and may not be the lowest.", "eV": {"r²SCAN+rVV10": 0.26, "rev-vdW-DF2": 0.26, "RPBE": 0.37}, "agreement": "The slab's 2 methods with dispersion agree on the sign, and span 0.00 eV, or 0% of r²SCAN+rVV10's value. RPBE, without dispersion, has the same sign as r²SCAN+rVV10.", "zero_point_term_to_add_eV": {"r²SCAN+rVV10": -0.01}}, {"quantity": "reaction energy to the lowest product found", "definition": "The same equation's energy, to the lowest product of a separate search over sites and conformers, which a learned potential proposed and DFT relaxed. No path to that product was calculated. This case's series take this value. Its route or site, before it relaxed: towards an Ir atom bonded to one Cl, nine Ir and one Ti. In it Ti65 is bonded to Cl67, Cl68, Ir49, Ir64, Ir52 and Ir61; Cl69 is bonded to Ir60, Ir56 and Ir55.", "eV": {"r²SCAN+rVV10": 0.17, "rev-vdW-DF2": 0.21, "RPBE": 0.34}, "agreement": "The slab's 2 methods with dispersion agree on the sign, and span 0.04 eV, or 24% of r²SCAN+rVV10's value. RPBE, without dispersion, has the same sign as r²SCAN+rVV10."}], "rate_constants": {"about": "log₁₀ of rates in s⁻¹ over one saddle at one site, by harmonic transition-state theory. Each takes its method's energies, and r²SCAN+rVV10's quantum vibrations of the atoms that the zero-point terms cover, with those under 50 cm⁻¹ raised to that. The spread is that of the methods with dispersion. It isn't the whole error, since tunnelling, other paths, anharmonic motion and the other atoms' entropy are left out. None is given where a barrier is too low for the theory, or from a molecule that the method binds by under 3kT. They haven't been checked against measurements, and aren't rates of growth or etching.", "tables": [{"of": "From the surface before the step over the saddle.", "rates": [{"celsius": 100, "log10_per_second": {"r²SCAN+rVV10": 6.3, "rev-vdW-DF2": 6.9, "RPBE": 6.4}, "spread_in_decades": 0.6}, {"celsius": 200, "log10_per_second": {"r²SCAN+rVV10": 7.6, "rev-vdW-DF2": 8.1, "RPBE": 7.7}, "spread_in_decades": 0.5}, {"celsius": 300, "log10_per_second": {"r²SCAN+rVV10": 8.5, "rev-vdW-DF2": 8.9, "RPBE": 8.5}, "spread_in_decades": 0.4}, {"celsius": 400, "log10_per_second": {"r²SCAN+rVV10": 9.1, "rev-vdW-DF2": 9.4, "RPBE": 9.1}, "spread_in_decades": 0.3}]}, {"of": "Backwards from the path's end over the saddle.", "rates": [{"celsius": 100, "log10_per_second": {"r²SCAN+rVV10": 9.7, "rev-vdW-DF2": 10.4, "RPBE": 11.4}, "spread_in_decades": 0.7}, {"celsius": 200, "log10_per_second": {"r²SCAN+rVV10": 10.3, "rev-vdW-DF2": 10.8, "RPBE": 11.6}, "spread_in_decades": 0.5}, {"celsius": 300, "log10_per_second": {"r²SCAN+rVV10": 10.7, "rev-vdW-DF2": 11.1, "RPBE": 11.8}, "spread_in_decades": 0.4}, {"celsius": 400, "log10_per_second": {"r²SCAN+rVV10": 11.0, "rev-vdW-DF2": 11.3, "RPBE": 11.9}, "spread_in_decades": 0.3}]}]}, "states": {"about": "All of these are r²SCAN+rVV10's, unless a key names another method. An atom's number is its place in the cell, and a bonded neighbour is any atom within about 1.3 times the sum of the covalent radii, which at a saddle can be a mere contact. Energies count from the surface before the step, with any arriving gas far away. An imaginary wavenumber is from DFT's curvature along a direction that the optimiser's model gave, so its size is a lower limit. A d band's centre is taken from 10 eV below the Fermi level to 5 eV above. The dipole is the whole cell's, and is positive where its positive end is on top.", "in_order": [{"state": "the surface before the step", "is": "a minimum", "energy_eV": 0.0, "lengths_Å": {"Ti65–Cl67": 2.2, "Cl67–Ir49": 3.74}, "bonded_neighbours_Å": {"Ir49": "Ti65 2.35, 9 Ir at 2.64 to 2.80", "Ti65": "Cl67 2.20, Cl68 2.29, Cl69 2.30, Ir49 2.35, Ir64 2.89, Ir52 2.94", "Cl67": "Ti65 2.20"}, "bader_charges_e": {"Ir49": -0.4, "Ti65": 1.81, "Cl67": -0.57}, "work_function_eV": 5.42, "d_band_centres_from_the_fermi_level_eV": {"Ir49": -2.59, "Ti65": 0.4}, "dipole_e_Å": 0.12}, {"state": "the path's start", "is": "a minimum", "energy_eV": 0.29, "lengths_Å": {"Ti65–Cl67": 2.43, "Cl67–Ir49": 3.3}, "other_bonds_since_the_reactants": "Ir50–Cl67 and Ir61–Ti65 formed, and Ir52–Ti65 and Ir64–Cl69 parted"}, {"state": "the saddle", "is": "a saddle", "energy_eV": 0.46, "lengths_Å": {"Ti65–Cl67": 3.36, "Cl67–Ir49": 3.35}, "imaginary_wavenumber_per_cm": 55, "bonded_neighbours_Å": {"Ir49": "Ti65 2.45, 9 Ir at 2.66 to 2.80", "Ti65": "Cl69 2.21, Cl68 2.31, Ir64 2.42, Ir49 2.45, Ir52 3.04, Ir61 3.16", "Cl67": "Ir50 2.34"}, "bader_charges_e": {"Ir49": -0.32, "Ti65": 1.74, "Cl67": -0.46}, "work_function_eV": 5.69, "dipole_e_Å": -0.03, "other_bonds_since_the_reactants": "Ir50–Cl67 formed, and Ir64–Cl69 parted"}, {"state": "the path's end", "is": "a minimum", "energy_eV": 0.26, "lengths_Å": {"Ti65–Cl67": 4.72, "Cl67–Ir49": 4.03}, "bonded_neighbours_Å": {"Ir49": "Ti65 2.40, 9 Ir at 2.65 to 2.82", "Ti65": "Cl69 2.22, Cl68 2.31, Ir49 2.40, Ir64 2.42, Ir52 2.95, Ir61 3.20", "Cl67": "Ir55 2.44, Ir50 2.45"}, "bader_charges_e": {"Ir49": -0.36, "Ti65": 1.71, "Cl67": -0.38}, "work_function_eV": 5.45, "dipole_e_Å": 0.1, "other_bonds_since_the_reactants": "Ir50–Cl67 and Ir55–Cl67 formed, and Ir64–Cl69 parted"}]}, "structures": {"about": "Positions in Å of the reacting groups and the atoms that hold them, with the vacuum along +z. The slab is periodic in its plane, so two bonded atoms may be printed a cell apart. The minima and saddles are r²SCAN+rVV10's.", "the path's start": "Ir49 0.03 6.28 12.53; Ir50 -1.33 8.59 12.66; Ir52 1.35 3.95 12.66; Ir55 0.02 10.96 12.57; Ir61 -2.73 6.22 12.61; Ir64 -1.40 3.92 12.61; Ti65 -1.24 5.56 14.68; Cl67 -1.25 7.96 15.06; Cl68 0.83 4.34 15.05; Cl69 -2.57 4.79 16.27", "the saddle": "Ir49 0.01 6.30 12.59; Ir50 -1.32 8.60 12.64; Ir52 1.38 3.93 12.66; Ir55 0.02 10.98 12.56; Ir61 -2.74 6.24 12.57; Ir64 -1.41 3.89 12.66; Ti65 -0.64 5.08 14.62; Cl67 -1.12 8.38 14.96; Cl68 1.34 4.04 15.17; Cl69 -2.25 5.19 16.14", "the path's end": "Ir49 0.01 6.32 12.63; Ir50 -1.33 8.60 12.60; Ir52 1.38 3.93 12.65; Ir55 0.03 10.96 12.62; Ir61 -2.73 6.25 12.58; Ir64 -1.42 3.89 12.65; Ti65 -0.55 5.04 14.59; Cl67 -0.61 9.76 14.64; Cl68 1.41 3.99 15.18; Cl69 -2.00 5.96 16.00"}, "run_times": ["search for the lowest product with the learned potential PET-MAD and D3(BJ), 2 runs (69 atoms): 208 to 363 s each on 16 vCPUs (AMD EPYC, Intel Xeon).", "first guesses at the step's saddles with the learned potential PET-MAD and D3(BJ), 2 runs (69 atoms): 287 to 302 s each on 16 vCPUs (AMD EPYC).", "relaxations with a learned potential, and not DFT, 2 runs (69 atoms): 18 to 35 s each on one shared H100.", "checks of the proposed structures with the learned potential PET-MAD and D3(BJ), 3 runs (69 atoms): 13 to 56 s each on 8 vCPUs (AMD EPYC).", "r²SCAN+rVV10 relaxation in our DFT code, with the learned potential PET-MAD choosing the steps, 10 runs (64 to 69 atoms): 104 to 610 s each on 16 vCPUs (AMD EPYC, Intel Xeon).", "r²SCAN+rVV10 single point in our DFT code, with a search for lower electronic states, 13 runs (64 to 69 atoms): 474 to 2,429 s each on 16 vCPUs (AMD EPYC, AMD EPYC 9755, Intel Xeon, Intel Xeon 6975P-C).", "r²SCAN+rVV10 relaxation of a molecule in our DFT code, with the learned potential PET-MAD choosing the steps (5 atoms): 52 s on 8 vCPUs (Intel Xeon).", "r²SCAN+rVV10 single point of a molecule in our DFT code, with a search for lower electronic states (5 atoms): 75 s on 8 vCPUs (Intel Xeon).", "search for the step's paths with the learned potential PET-MAD and D3(BJ) (69 atoms): 2,262 s on 16 vCPUs (AMD EPYC).", "searches for saddles and their ends with a learned potential, and not DFT, 3 runs (69 atoms): 4 to 136 s each on one shared H100.", "turning groups about their bonds, with no energies: 2 s on 4 vCPUs (AMD EPYC).", "r²SCAN+rVV10 search for saddles and their ends in our DFT code, with the learned potential PET-MAD choosing the steps (69 atoms): 7,155 s on 16 vCPUs (AMD EPYC).", "rev-vdW-DF2 single point in our DFT code, with a search for lower electronic states, 2 runs (69 atoms): 379 to 653 s each on 16 vCPUs (AMD EPYC, Intel Xeon).", "RPBE single point in our DFT code, with a search for lower electronic states, 2 runs (69 atoms): 363 to 782 s each on 16 vCPUs (AMD EPYC, Intel Xeon).", "rev-vdW-DF2 single points on 2 structures in our DFT code, with a search for lower electronic states (69 atoms): 1,127 s on 16 vCPUs (Intel Xeon).", "RPBE single points on 2 structures in our DFT code, with a search for lower electronic states (69 atoms): 446 s on 16 vCPUs (AMD EPYC).", "r²SCAN+rVV10 force constants by finite differences in our DFT code, 3 runs (69 atoms): 937 to 2,598 s each on 16 vCPUs (AMD EPYC, Intel Xeon, Intel Xeon 6975P-C)."]}